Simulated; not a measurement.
{"formula": "Na2SiO3", "space_group": "Cmc2_1", "property": "relaxed structure and ground state", "method": {"name": "vdW-DF2", "program": "VASP 6.6.1", "in_general": "The crystal is relaxed with density functional theory in VASP, a plane-wave PAW code, using vdW-DF2, a nonlocal van der Waals functional, with spin. DFT starts from a learned potential's guess (PET-MAD or PET-OMat) where that lies near the starting structure, and from the starting structure too where the guess goes far. A few collinear magnetic orders are tried wherever a moment survives, and the relaxation keeps the starting symmetry unless such an order lowers it. All this is at 0 K, for perfectly ordered crystals, without zero-point energy, spin–orbit coupling or a Hubbard U. VASP gives the energies, forces and stresses, and our own optimiser moves the atoms and the cell, with the stress corrected for the finite cutoff."}, "values": {"volume_Å3_per_atom": 13.33, "density_g_per_cm3": 2.53, "formation_energy_eV_per_atom": -2.577, "band_gap_eV": 3.71, "least_direct_gap_eV": 4.01, "magnetic_order": "none"}, "structure": {"cell": {"a": 10.638, "b": 6.142, "c": 4.896}, "sites": [["Na", "8b", 0.1659, 0.1611, 0], ["Si", "4a", 0, 0.3414, 0.4652], ["O", "4a", 0, 0.4137, 0.1274], ["O", "8b", 0.13, 0.2111, 0.5216]], "relaxed_in": "vdW-DF2", "starting_structure": "a measured one from the Crystallography Open Database", "before_relaxation": {"space_group": "Cmc2_1", "cell": {"a": 10.43, "b": 6.02, "c": 4.81}, "sites": [["Na", "8b", 0.166, 0.161, 0], ["Si", "4a", 0, 0.334, 0.437], ["O", "4a", 0, 0.423, 0.105], ["O", "8b", 0.13, 0.214, 0.5]]}}, "measured": ["Measured at an unlisted temperature: a = 10.430 Å, b = 6.020 Å and c = 4.810 Å (Grund and Pizy, Acta Crystallographica 5, 837, 1952; COD 2310858). The relaxed volume is 5.9% larger. In the measured cell, the relaxed fractional coordinates put every atom within 0.08 Å of its measured place."], "notes_on_the_results": {"notes": ["Relaxed Na₂SiO₃: space group Cmc2_1, 12 atoms in the primitive cell, 13.33 Å³ per atom, 2.53 g/cm³", "Neighbours: Na has 5 O at 2.31 to 2.60 Å [distorted NaO₅ trigonal bipyramid]. Si has 4 O (2 at 1.62, 1 at 1.70 and 1 at 1.71 Å) [SiO₄ tetrahedron, angles 103 to 117°]. O1 has 2 Si at 1.70 and 1.71 Å (133° apart) and 2 Na at 2.43 Å. O2 has 1 Si at 1.62 Å and 4 Na at 2.31 to 2.60 Å. The shortest Na–Si distance is 3.09 Å, Si–Si 3.13 Å and Na–Na 3.15 Å.", "Formation energy: −2.577 eV per atom, from bcc Na (space group Im-3m), Si (space group Fd-3m) and O₂ molecules.", "Magnetism: no moments survive from a start with parallel spins.", "Band gap (vdW-DF2): 3.71 eV, indirect, from the zone-boundary point k = (0, 0, 0.5) to Γ. The least direct gap is 4.01 eV, at Γ. Here k is in the reciprocal axes of the conventional cell."]}, "run_times": {"this_calculation": ["VASP, vdW-DF2 single point, 2 runs (12 atoms): 42 s (36 k-points, spin-polarised, light settings) and 54 s (120 k-points) on 16 vCPUs (AMD EPYC).", "The learned potential PET-OMat, finite-difference Hessian to precondition DFT's relaxation (12 atoms): 17 s on 4 vCPUs (AMD EPYC).", "VASP, vdW-DF2 relaxation (12 atoms, 36 k-points, 4 steps): 93 s on 16 vCPUs (AMD EPYC).", "VASP, vdW-DF2 single point with band energies (12 atoms, 75 k-points, bands at 120 k-points): 96 s on 16 vCPUs (AMD EPYC).", "Together these used 77 vCPU-minutes."]}}